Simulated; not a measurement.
{"formula": "Sr5Sn2P6", "space_group": "Pbam", "property": "band gap", "method": {"name": "HSE06, without phonons or spin–orbit coupling, but for the values that name the coupling", "program": "dft", "known_error": "In our tests on 27 semiconductors to which it gave under 1 eV, HSE06 missed the measured gap by 0.2 eV on average."}, "notes": ["The change that spin–orbit coupling makes to the gap is from HSE06 made self-consistent with it.", "Coordinates of k are in the reciprocal axes of the conventional cell.", "The remaining notes are on the crystal's structure and ground state.", "A crystal with this formula and space group has been made, but this one began from another, predicted structure, and needn't have the same arrangement of atoms."], "values": {"band_gap_eV": 0.75, "gap_type": "indirect", "valence_top_at": "zone-boundary point k = (0.5, 0.5, 0)", "conduction_bottom_at": "Γ", "least_direct_gap_eV": 0.83, "least_direct_gap_at": "Γ", "band_gap_with_spin_orbit_eV": 0.75, "least_direct_gap_with_spin_orbit_eV": 0.82}, "structure": {"cell": {"a": 11.664, "b": 14.408, "c": 4.137}, "sites": [["Sr", "2a", 0, 0, 0], ["Sr", "4g", 0.0741, 0.2476, 0], ["Sr", "4g", 0.1595, 0.5064, 0], ["Sn", "4h", 0.1755, 0.7183, 0.5], ["P", "4g", 0.1793, 0.8285, 0], ["P", "4h", 0.0064, 0.613, 0.5], ["P", "4h", 0.1602, 0.0997, 0.5]], "relaxed_in": "r²SCAN+rVV10", "starting_structure": "a calculated one from the Alexandria database"}, "ground_state": {"method": "r²SCAN+rVV10", "program": "dft", "energy_above_hull_meV_per_atom": 13, "band_gap_eV": 0.38, "band_gap_with_spin_orbit_eV": 0.38, "magnetic_order": "none"}, "notes_on_the_results": {"notes": ["The remaining notes are on the crystal's structure and ground state.", "The crystal lies 13 meV per atom above another structure of this formula, one from the Materials Project in space group Pbam too but with its atoms arranged differently."]}, "run_times": {"this_property": ["HSE06 single point with band energies (26 atoms, 12 k-points, bands at 6 k-points): 34 s on 32 vCPUs (AMD EPYC).", "HSE06 single point with band energies (26 atoms, 6 k-points, bands at 1 k-point): 18 s on 16 vCPUs (AMD EPYC).", "HSE06+SOC single point with band energies (26 atoms, 6 k-points, bands at 1 k-point): 59 s on 32 vCPUs (AMD EPYC).", "Together these used 54 vCPU-minutes."]}}